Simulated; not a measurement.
{"formula": "Ba5Ca2Nb3O15", "space_group": "I4/m", "property": "electric field gradients and quadrupole couplings", "method": {"name": "r²SCAN", "program": "dft", "known_error": "In our tests on 74 crystals, none a known magnet or with a U, 83 quadrupole couplings lay typically 10% from the measured ones, but small ones can be far off, and in four salts with nearly degenerate d orbitals Fe's Mössbauer splittings were mostly 1.6 to 3 times too large."}, "notes": ["The gradients are for atoms at rest. Vzz is the tensor's principal value of largest size. A coupling is the size of eQVzz/h, for the isotope's tabulated quadrupole moment Q (Stone, IAEA, INDC(NDS)-0833, 2021). A site's number counts its element's sites in the structure's order.", "The gradients are those of the magnetic state, whose order, uneven filling of the orbitals or slight distortion can give a site a gradient or an asymmetry that the structure's symmetry forbids. Where it makes a site's atoms differ, the largest is given. An NQR line leaves out the hyperfine field of that order, which would split it.", "The remaining notes are on the crystal's structure and ground state.", "Without a U, r²SCAN can turn an insulating oxide or halide with moments into a metal.", "r²SCAN can give a metal moments that are too large, or that the real one lacks, and can choose the wrong order."], "caution": "Some of these results are doubtful; see the notes after them.", "values": {"sites": {"Ba1": {"Vzz_1e21_V_per_m2": -6.35, "asymmetry": 0.0, "isotope": "137Ba", "quadrupole_coupling_size_MHz": 36.3, "highest_NQR_line_MHz": 18.1}, "Ba2": {"Vzz_1e21_V_per_m2": 3.94, "asymmetry": 0.2, "isotope": "137Ba", "quadrupole_coupling_size_MHz": 22.5, "highest_NQR_line_MHz": 11.3}, "Ca": {"Vzz_1e21_V_per_m2": 1.23, "asymmetry": 0.26, "isotope": "43Ca", "quadrupole_coupling_size_MHz": 1.21, "highest_NQR_line_MHz": 0.258}, "Nb1": {"Vzz_1e21_V_per_m2": 11.6, "asymmetry": 0.0, "Vzz_axis": "along c (towards a neighbouring O)", "isotope": "93Nb", "quadrupole_coupling_size_MHz": 89.7, "highest_NQR_line_MHz": 14.9}, "Nb2": {"Vzz_1e21_V_per_m2": 22.1, "asymmetry": 0.0, "Vzz_axis": "along c (towards a neighbouring O)", "isotope": "93Nb", "quadrupole_coupling_size_MHz": 171, "highest_NQR_line_MHz": 28.5}, "Nb3": {"Vzz_1e21_V_per_m2": 15.1, "asymmetry": 0.09, "Vzz_axis": "at right angles to c (towards a neighbouring O)", "isotope": "93Nb", "quadrupole_coupling_size_MHz": 117, "highest_NQR_line_MHz": 19.4}, "O1": {"Vzz_1e21_V_per_m2": 3.43, "asymmetry": 0.0, "isotope": "17O", "quadrupole_coupling_size_MHz": 2.12, "highest_NQR_line_MHz": 0.637}, "O2": {"Vzz_1e21_V_per_m2": -2.77, "asymmetry": 0.66, "isotope": "17O", "quadrupole_coupling_size_MHz": 1.71, "highest_NQR_line_MHz": 0.479}, "O3": {"Vzz_1e21_V_per_m2": -0.68, "asymmetry": 0.91, "isotope": "17O", "quadrupole_coupling_size_MHz": 0.423, "highest_NQR_line_MHz": 0.113}, "O4": {"Vzz_1e21_V_per_m2": -0.76, "asymmetry": 0.72, "isotope": "17O", "quadrupole_coupling_size_MHz": 0.468, "highest_NQR_line_MHz": 0.13}, "O5": {"Vzz_1e21_V_per_m2": 3.95, "asymmetry": 1.0, "isotope": "17O", "quadrupole_coupling_size_MHz": 2.45, "highest_NQR_line_MHz": 0.648}, "O6": {"Vzz_1e21_V_per_m2": -3.2, "asymmetry": 0.05, "isotope": "17O", "quadrupole_coupling_size_MHz": 1.98, "highest_NQR_line_MHz": 0.594}, "O7": {"Vzz_1e21_V_per_m2": -3.44, "asymmetry": 0.73, "isotope": "17O", "quadrupole_coupling_size_MHz": 2.13, "highest_NQR_line_MHz": 0.589}}}, "structure": {"cell": {"a": 13.368, "c": 8.423}, "sites": [["Ba", "4d", 0, 0.5, 0.25], ["Ba", "16i", 0.1003, 0.1971, 0.2447], ["Ca", "8h", 0.2021, 0.3997, 0], ["Nb", "2a", 0, 0, 0], ["Nb", "2b", 0, 0, 0.5], ["Nb", "8h", 0.0982, 0.6943, 0], ["O", "4e", 0, 0, 0.2469], ["O", "8h", 0.0471, 0.3264, 0], ["O", "8h", 0.0565, 0.8627, 0], ["O", "8h", 0.1264, 0.5554, 0], ["O", "8h", 0.2393, 0.7385, 0], ["O", "8h", 0.3565, 0.4734, 0], ["O", "16i", 0.0963, 0.7093, 0.2313]], "relaxed_in": "r²SCAN", "starting_structure": "a calculated one from the Materials Project"}, "ground_state": {"method": "r²SCAN", "program": "dft", "energy_above_hull_meV_per_atom": 39, "magnetic_order": "ferromagnetic", "kind_of_order_is_decided_in_this_method": false}, "notes_on_the_results": {"notes": ["By Löwdin's projections, Nb1's d orbitals hold 3.08 electrons, and dxy + dx²−y² − (dxz + dyz)/2 − dz² is +0.07, with z along the axis of Vzz; Nb2's d orbitals hold 3.07 electrons, and dxy + dx²−y² − (dxz + dyz)/2 − dz² is +0.11, with z along the axis of Vzz; Nb3's d orbitals hold 3.09 electrons, and dxy + dx²−y² − (dxz + dyz)/2 − dz² is +0.03, with z along the axis of Vzz. These counts move charge from anions to cations, so they compare only between sites with like neighbours, and to about 0.03 electron. A positive imbalance makes Vzz more positive, but uneven p orbitals, which aren't counted, often outweigh it.", "At Ba1, Ba2, Ca, O1, O2, O3, O4, O5, O6 and O7, a coarser mesh of k-points may change the gradient by up to a quarter, or by 0.04 × 10²¹ V/m² where it is small.", "Where the asymmetry is near 1, Vzz's sign and axis say little.", "The remaining notes are on the crystal's structure and ground state.", "The magnetic order is undecided, since the lowest states are too close to rank with confidence.", "The ground state's Fermi level lies about 0.1 eV below a gap of about 3.4 eV, with 2 holes between them for every 50 atoms. A functional without exact exchange, or a high symmetry, can spread out a carrier that the real crystal traps."]}, "run_times": {"this_property": ["r²SCAN single point with electric field gradients, 2 runs (50 atoms, spin-polarised): 95 s (81 k-points) and 2.8 min (160 k-points) on 16 vCPUs (AMD EPYC).", "r²SCAN single point (50 atoms, 160 k-points, spin-polarised): 3.6 min on 16 vCPUs (AMD EPYC).", "Together these used 2.1 vCPU-hours."]}}